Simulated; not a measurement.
{"formula": "TlP5", "space_group": "Pmc2_1", "property": "dielectric response", "method": {"name": "r²SCAN perturbation theory, at 0 K", "program": "dft", "known_error": "In our tests against measurements, in r²SCAN, electronic permittivities of main-group and closed-shell compounds were typically 4% too high (65 crystals)."}, "notes": ["In our tests on crystals that have gaps under 1.5 eV and no Pb or Bi, the electronic permittivity was up to 40% off.", "The indices and the reflectance, at normal incidence, hold well below the gap and above the vibrations, and the polarisability is by Clausius and Mossotti's relation. A single permittivity is a mean over directions, and the single index and the reflectance follow from the mean electronic permittivity. The principal indices are listed lowest first, and the birefringence is their spread.", "Tensors have x along a and y in the plane of a and b, and a Born tensor is that of the atom at its site's listed position, with a row for each direction of the field. An element's sites are numbered in the structure's order.", "The listed frequencies are harmonic, at Γ and transverse, with each degenerate set given once. Stability away from Γ wasn't calculated.", "The values leave out spin–orbit coupling.", "The remaining notes are on the crystal's structure and ground state.", "The gap in r²SCAN is typically 20 to 30% too narrow, by our tests."], "caution": "Some of these results are doubtful; see the notes after them.", "structure": {"cell": {"a": 6.507, "b": 7.106, "c": 12.334}, "sites": [["Tl", "2a", 0, 0.0247, 0], ["Tl", "2b", 0.5, 0.2223, 0.3412], ["P", "2a", 0, 0.3483, 0.8313], ["P", "2a", 0, 0.3521, 0.2992], ["P", "2a", 0, 0.3877, 0.1266], ["P", "2b", 0.5, 0.1805, 0.9817], ["P", "2b", 0.5, 0.352, 0.834], ["P", "2b", 0.5, 0.3851, 0.1125], ["P", "4c", 0.2499, 0.2248, 0.7329], ["P", "4c", 0.2466, 0.4107, 0.5833]], "relaxed_in": "r²SCAN", "starting_structure": "a measured one from the Crystallography Open Database"}, "values": {"static_permittivity": null, "electronic_permittivity": 10.1, "ionic_permittivity": null, "refractive_index": 3.19, "principal_refractive_indices": [2.986, 3.272, 3.288], "birefringence": 0.302, "reflectance_below_the_gap": 0.273, "electronic_polarisability_Å3_per_formula_unit": 25.6, "static_permittivity_tensor": null, "electronic_permittivity_tensor": [[10.7, 0, 0], [0, 8.92, 0], [0, 0, 10.8]], "born_charges_e": [{"site": "Tl1", "mean": 2.26, "tensor": [[2.1, 0, 0], [0, 3.14, -0.13], [0, -0.09, 1.55]]}, {"site": "Tl2", "mean": 2.08, "tensor": [[1.97, 0, 0], [0, 2.27, -0.55], [0, -0.4, 2.0]]}, {"site": "P1", "mean": -0.13, "tensor": [[0.3, 0, 0], [0, -0.46, -0.1], [0, 0.41, -0.24]]}, {"site": "P2", "mean": -1.21, "tensor": [[-2.14, 0, 0], [0, -0.6, 0], [0, 0.22, -0.88]]}, {"site": "P3", "mean": -0.04, "tensor": [[0.47, 0, 0], [0, -0.86, -0.48], [0, -0.57, 0.26]]}, {"site": "P4", "mean": -1.26, "tensor": [[-1.96, 0, 0], [0, -0.35, -0.13], [0, 0.39, -1.47]]}, {"site": "P5", "mean": 0.2, "tensor": [[0.55, 0, 0], [0, -0.91, -0.24], [0, -0.82, 0.96]]}, {"site": "P6", "mean": -0.02, "tensor": [[0.37, 0, 0], [0, -0.37, 1.07], [0, 1.18, -0.05]]}, {"site": "P7", "mean": -0.45, "tensor": [[-0.35, -0.06, 0.03], [-0.12, -0.38, -0.14], [-0.06, 0.31, -0.63]]}, {"site": "P8", "mean": -0.49, "tensor": [[-0.47, 0.06, 0.11], [-0.02, -0.54, 0.35], [0.19, 0, -0.44]]}], "infrared_active_frequencies_cm-1": [17, 24, 34, 37, 40, 43, 43, 52, 62, 71, 79, 80, 93, 99, 113, 125, 140, 147, 156, 167, 172, 181, 186, 200, 229, 237, 240, 256, 294, 296, 302, 310, 364, 364, 366, 393, 396, 400, 401, 403, 413, 414, 417, 422, 424, 432, 443, 446, 448, 457, 463, 468, 472, 482, 488], "permittivity_that_each_adds": null, "other_optical_frequencies_cm-1": [11, 22, 56, 115, 118, 136, 182, 238, 257, 362, 401, 415, 423, 445], "highest_polar_longitudinal_frequency_cm-1": 488}, "ground_state": {"method": "r²SCAN", "program": "dft", "energy_above_hull_meV_per_atom": 0, "magnetic_order": "none"}, "notes_on_the_results": {"notes": ["The least direct gap is only 1.49 eV in r²SCAN, whose gaps are usually too narrow, so the electronic permittivity and the figures that grow with it may be too large. In our tests r²SCAN's ε∞ was 7% above measurement in GaAs, but 29% in Cu₂O, whose band edge has d states.", "The static permittivity is too unsure to count as a result. A polar vibration, at 17 cm⁻¹, is too near zero to tell whether the crystal would distort, since for such a vibration a real frequency under 20 cm⁻¹ can't be told from an imaginary one. As calculated, the static permittivity would be 59.8 along a, 13.8 along b and 14.3 along c, with a mean of 29.3. The polar vibrations' mean frequency, weighted by what each adds and taken over inverse squares, is only roughly 19 cm⁻¹.", "The lowest optical vibration's kinetic energy is 100% Tl, and the highest one's 100% P.", "The remaining notes are on the crystal's structure and ground state.", "Its volume ends 5% larger than in the measured structure from which it began, which is beyond the usual error."]}, "run_times": {"this_property": ["r²SCAN DFPT Γ-point phonons, permittivity and Born charges with their ground state (24 atoms, 48 k-points, further k-points of its own for the field's response): 4.2 min on 16 vCPUs (Intel Xeon).", "r²SCAN DFPT Γ-point phonons with their ground state (24 atoms, 150 k-points): 8.7 min on 16 vCPUs (Intel Xeon).", "Together these used 3.4 vCPU-hours."]}}